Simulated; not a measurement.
{"formula": "CeRh2Si2", "space_group": "I4/mmm", "property": "a calculation that gave no result", "of": {"calculation": "magnetocrystalline anisotropy", "settings": {"functional": "r2SCAN", "self-consistent": false}}, "method": {"name": "magnetocrystalline anisotropy, for the crystal as relaxed in r²SCAN", "program": "dft"}, "notes": ["The remaining notes are on the crystal's structure and ground state.", "r²SCAN leaves the 4f electron of trivalent Ce at the Fermi level, which can make an insulator a metal. A partly filled 4f shell has several states in r²SCAN, and a calculation can end in one that is up to 0.1 eV per atom above the lowest.", "r²SCAN can give a metal moments that are too large, or that the real one lacks, and can choose the wrong order."], "caution": "The crystal's structure or ground state is in some doubt; see the notes after the results.", "structure": {"cell": {"a": 4.091, "c": 10.087}, "sites": [["Ce", "2a", 0, 0, 0], ["Rh", "4d", 0, 0.5, 0.25], ["Si", "4e", 0, 0, 0.3758]], "relaxed_in": "r²SCAN", "starting_structure": "a calculated one from the Materials Project"}, "ground_state": {"method": "r²SCAN", "program": "dft", "energy_above_hull_meV_per_atom": 0, "magnetic_order": "antiferromagnetic"}, "notes_on_the_results": {"notes": ["The anisotropy is not settled, since the spins' response to spin–orbit coupling could not be solved.", "The remaining notes are on the crystal's structure and ground state.", "Learned potentials relaxed some other structures of this formula and put them higher, and DFT didn't calculate them, so one may still be lower."]}, "run_times": {"this_calculation": ["r²SCAN single point with force-theorem magnetic anisotropy, stopped by an error (10 atoms, 324 k-points, spin-polarised): 40 s on 16 vCPUs (AMD EPYC)."]}}